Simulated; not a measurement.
{"formula": "Ti2SnC", "space_group": "P6_3/mmc", "property": "Bader charges", "method": {"name": "r²SCAN, with Bader's analysis of the density", "program": "our DFT code", "known_error": "In our tests on over 100 crystals, our DFT code's and VASP's mean charges of an element differed by 0.01 e in the median, and by about 0.3 e at most, in perchlorates, where our DFT code's match a calculation with all the electrons."}, "notes": ["A Bader charge is not an oxidation state: in a salt it's usually smaller, and in an alloy it also counts how the atoms share the space.", "Our own script averages the atoms' charges, and gives any maximum of the density on a bond between two like atoms of a non-metal or metalloid to those atoms.", "Electrons between the atoms, as in an electride, count as an atom's unless the density has a maximum there.", "The values leave out spin–orbit coupling."], "structure": {"cell": {"a": 3.164, "c": 13.738}, "sites": [["Ti", "4f", "1/3", "2/3", 0.5809], ["Sn", "2c", "1/3", "2/3", 0.25], ["C", "2a", 0, 0, 0]], "relaxed_in": "r²SCAN", "starting_structure": "a calculated one from the Materials Project"}, "values": {"mean_charges_e": {"Ti": 1.5, "Sn": -0.88, "C": -2.11}, "mean_basin_volumes_Å3": {"Ti": 9.9, "Sn": 25.9, "C": 13.9}}, "ground_state": {"method": "r²SCAN", "program": "our DFT code", "energy_above_hull_meV_per_atom": 0, "magnetic_order": "none"}, "run_times": {"this_property": ["Our DFT code, r²SCAN single point with Bader charges (8 atoms, 1,024 k-points): 12 s on 4 vCPUs (AMD EPYC)."]}}